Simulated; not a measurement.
{"material": "amorphous Al₄₉Si₃₃B₁₈ oxynitride with 39% N", "nominal_atomic_percent": {"Al": 20.47, "B": 7.52, "N": 22.7, "O": 35.51, "Si": 13.79}, "how_its_cells_were_made": "The learned potential PET-MAD-S 1.6 cooled 6 melts of about 101 atoms (starting temperature 4100 to 4400 K) at 110 to 120 K/ps, with its pressure corrected to DFT's, to 45% of their starting temperature, and then to 300 K in a few ps. VASP, in r²SCAN+rVV10 without spin, then relaxed each glass's atoms and volume at 0 K. Springs kept the hot anions from pairing. So fast a quench leaves more disorder than a real glass has, and the composition may really crystallise or unmix.", "caution": "Some of these results are doubtful; see the notes after them.", "cell": "Number 5 of 6. One cell's values scatter about the glass's.", "atoms_in_the_cell": {"Al": 20, "B": 7, "N": 23, "O": 34, "Si": 14}, "structure": {"method": "A learned potential's quench, last relaxed in r²SCAN+rVV10 by our DFT code.", "cubic_cell_side_angstrom": 10.331, "positions_angstrom": {"Al": [[7.77, 1.19, 7.02], [2.36, 0.86, 2.1], [3.86, 8.8, 0.85], [2.49, 6.34, 10.11], [1.4, 3.98, 5.11], [7.65, 5.44, 1.67], [7.4, 0.22, 2.89], [5.08, 4.18, 0.69], [5.12, 2.11, 8.66], [7.34, 2.79, 2.63], [6.08, 9.52, 8.99], [7.65, 8.75, 5.13], [3.39, 8.73, 4.96], [1.58, 7.05, 6.54], [5.41, 0.34, 6.15], [10.29, 3.34, 2.7], [8.82, 8.37, 2.62], [5.45, 7.01, 10.01], [3.54, 8.54, 7.97], [3.73, 5.71, 5.9]], "B": [[1.3, 8.41, 1.81], [0.7, 10.29, 3.3], [6.52, 6.95, 7.25], [7.8, 7.33, 0.16], [8.59, 9.27, 8.98], [9.07, 0.84, 1.49], [5.05, 5.25, 3.33]], "N": [[3.98, 0.17, 5.08], [4.23, 5.59, 10.09], [10.04, 9.0, 8.9], [3.87, 0.08, 1.52], [0.06, 3.33, 9.43], [2.8, 2.79, 5.52], [1.63, 8.27, 5.11], [1.51, 0.9, 3.89], [6.22, 6.0, 2.9], [5.75, 6.32, 8.09], [1.9, 7.11, 8.53], [7.38, 7.55, 6.45], [8.77, 2.71, 6.82], [9.34, 4.52, 1.58], [4.5, 8.5, 9.51], [7.59, 8.42, 9.6], [8.8, 1.68, 2.62], [1.16, 9.79, 2.0], [7.03, 8.81, 3.4], [3.75, 4.6, 7.35], [10.11, 6.86, 7.03], [9.09, 7.49, 4.56], [1.5, 2.51, 1.5]], "O": [[7.38, 3.19, 4.34], [1.57, 0.81, 9.75], [5.22, 9.46, 7.39], [8.41, 7.21, 1.4], [9.88, 9.63, 3.84], [8.29, 5.14, 5.83], [6.2, 1.35, 2.2], [9.79, 6.19, 9.66], [1.5, 5.13, 0.51], [3.51, 2.19, 3.12], [7.25, 0.11, 5.6], [5.66, 3.72, 9.16], [5.68, 0.83, 9.86], [2.33, 7.82, 1.03], [9.66, 1.2, 0.36], [7.88, 10.32, 8.34], [1.98, 5.58, 5.59], [6.66, 3.9, 1.46], [4.29, 2.61, 0.7], [10.0, 3.61, 4.55], [3.44, 2.11, 8.19], [1.13, 3.54, 7.08], [2.21, 9.67, 7.72], [4.43, 7.92, 3.82], [4.14, 4.57, 2.3], [0.15, 1.11, 7.73], [5.33, 7.91, 1.39], [8.49, 9.89, 1.6], [6.03, 1.67, 7.19], [0.41, 7.61, 2.59], [3.62, 7.49, 6.42], [7.01, 6.18, 0.07], [4.63, 5.16, 4.58], [1.64, 4.16, 3.31]], "Si": [[0.18, 7.29, 8.62], [10.28, 4.81, 0.15], [0.95, 10.24, 8.51], [2.95, 1.42, 4.59], [8.55, 3.61, 5.38], [8.82, 6.63, 6.02], [4.98, 1.18, 1.05], [0.7, 2.04, 0.05], [10.2, 2.74, 7.79], [5.77, 7.66, 2.96], [2.78, 3.48, 2.38], [4.8, 5.0, 8.54], [0.3, 8.11, 4.23], [2.86, 3.17, 7.13]]}}, "density": {"method": "The volume that VASP's r²SCAN+rVV10 gave after the learned potential's quench.", "known_error": "It was 4% from the measured density (root mean square) in 45 oxide glasses and dense films.", "g_per_cm3": 2.82}, "thermal_conductivity": {"method": "Calculated by the harmonic theory of Allen and Feldman, in r²SCAN+rVV10 without spin, by our plane-wave PAW DFT code. That relaxed the cell's atoms again at its volume, to 0.003 eV/Å, and found its force constants by perturbation theory, at 500 eV and Γ. They were interpolated to 4×4×4 wavevectors, with the long-ranged forces of the Born charges. A mode's diffusivity sums its couplings to the others by the heat flux, and we gave that sum's delta function a Gaussian's standard deviation of 1.7 meV, which is four spacings of the lower half of the modes. The modes have Bose–Einstein statistics, and the structure is frozen at every temperature. Anharmonicity, the long free paths of sound waves, any electrons' heat and a film's interfaces are left out.", "known_error": "It usually reads low, and it failed its check on films. For about 55 bulk oxide glasses at room temperature, it gave a median 0.8 of the measured value, and 0.65 to 1.1 for eight in ten. About a quarter of those were measured as diffusivities, which we multiplied by our own heat capacities. For 19 oxide and nitride films the median was 0.8 too, but that range was 0.5 to 1.6, and it predicted the changes between one laboratory's films no better than assuming none. In–Zn and In–Ga–Zn oxides read 0.45 to 0.75, and no oxide of Hf or Zr could be checked. Other temperatures are nearly unchecked, and the cold values can be much lower still, as Si₃N₄'s was at 100 K.", "at_300_k_w_per_m_k": 1.2, "along_x_y_and_z_at_300_k_w_per_m_k": [1.11, 1.29, 1.2], "by_temperature_w_per_m_k": {"100 K": 0.472, "150 K": 0.736, "200 K": 0.937, "250 K": 1.09, "300 K": 1.2, "400 K": 1.35, "500 K": 1.44, "600 K": 1.49}}, "dielectric_response": {"method": "Perturbation theory in r²SCAN+rVV10 by our DFT code, on a shifted 2×2×2 mesh, with the ions' part from the harmonic modes at Γ. One soft mode can dominate that part in a cell.", "known_error": "These weren't themselves checked against measurements. In 356 oxide cells both constants were a median 2% above those of a method in VASP, whose static constant erred by about 25% against measured oxides. That one was 1.6 to 1.8 times too high for five of nine films with much La or Zr, and only 0.4 to 0.6 of the four highest measured constants, those of Nb₂O₅, SrTa₂O₆, LaLuO₃ and a bismuth borate.", "electronic_dielectric_constant": 3.15, "static_dielectric_constant": 9.41, "mean_born_charges_e": {"Al": 2.78, "B": 2.12, "N": -2.21, "O": -1.91, "Si": 3.23}}, "notes_on_the_results": {"caution": ["In this cell, as last relaxed in r²SCAN+rVV10 by our DFT code, boron has only two neighbours within 2 Å at 1 of 7 sites. The learned potential's fast quench often leaves such atoms, which a real glass needn't have. In r²SCAN+rVV10, cells with them typically have a harmonic mode at 1,800 to 2,100 cm⁻¹, which cells without them lack."]}, "run_times": ["r²SCAN+rVV10 relaxation, perturbation theory with a field and Allen–Feldman sums in our DFT code (98 atoms): 315 s on 16 vCPUs (AMD EPYC)."]}